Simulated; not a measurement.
{"formula": "SnV6O12", "space_group": "R-3", "property": "plasma frequency and Fermi velocity", "method": {"name": "r²SCAN+U (U = 1 eV on V)", "program": "The DFT code and BoltzTraP2 26.3.1", "known_error": "In our tests on 28 metals, its plasma frequencies missed the measured ones by 13% in the median and were mostly too high, most of all in the magnets Fe and FeSn, at 1.7 and 2.6 times the measured."}, "notes": ["BoltzTraP2 interpolated the bands from 586 irreducible k-points. The sums over the Fermi surface are at 300 K, without spin–orbit coupling. The plasma frequency is Drude's, unscreened. All electrons are taken to have one mean free path λ, which isn't calculated. Correlations that make electrons heavier are left out.", "These figures depend on the U, and this method can leave a real Mott insulator metallic.", "These are the figures of the magnetic order that is given, and can change much with that order.", "The remaining notes are on the crystal's structure and ground state.", "r²SCAN+U can choose the wrong magnetic order, or give one to a crystal that really has none."], "caution": "Some of these results are doubtful; see the notes after them.", "structure": {"cell": {"a": 8.962, "c": 8.237}, "sites": [["Sn", "3a", 0, 0, 0], ["V", "18f", 0.0355, 0.7863, 0.6434], ["O", "18f", 0.0208, 0.8136, 0.8786], ["O", "18f", 0.0293, 0.8186, 0.3866]], "relaxed_in": "r²SCAN+U (U = 1 eV on V)", "starting_structure": "a calculated one from the Alexandria database"}, "values": {"plasma_frequency_eV": 0.71, "rms_fermi_velocity_1e5_m_per_s": 0.92, "resistivity_times_mean_free_path_1e-16_ohm_m2": 98.1, "lowest_plasma_frequency_eV": 0.67, "highest_plasma_frequency_eV": 0.73, "resistivity_times_mean_free_path_along_best_axis_1e-16_ohm_m2": 92.8, "resistivity_times_mean_free_path_along_worst_axis_1e-16_ohm_m2": 111, "spin_polarisation_of_current_percent": 100}, "ground_state": {"method": "r²SCAN+U", "program": "dft", "energy_above_hull_meV_per_atom": 61, "magnetic_order": "ferromagnetic", "kind_of_order_is_decided_in_this_method": false}, "notes_on_the_results": {"notes": ["The plasma frequency is 0.73 eV in the ab plane and 0.67 along c, with a root mean square of 0.71.", "The resistivity times λ is 92.8 × 10⁻¹⁶ Ω m² in the ab plane and 111 along c, with a harmonic mean of 98.1.", "The mean plasma frequency is 0.71 eV for the majority spin and 0.00 eV for the minority spin, which add in squares. In these sums the two spins have 0.23 and 0.00 states per eV and atom. With one relaxation time, the current's spin polarisation is 100%, in favour of the majority spin.", "In this method it has few carriers, whose number rests on a slight overlap of the bands, so these figures are only rough.", "The remaining notes are on the crystal's structure and ground state.", "The search of magnetic orders also led to another form, with space group R-3 and 10.14 Å³ per atom, which is 5 meV per atom lower.", "The magnetic order is undecided, since the lowest states are too close to rank with confidence.", "The crystal comes out as a metal with its U, which suits insulators: a U favours moments, and an order of charges or orbitals that would open a gap can be missed."]}, "run_times": {"this_property": ["r²SCAN+U single point with band energies, 5 runs (19 atoms, 800 k-points, spin-polarised): from 32 s (bands at 78 k-points) to 75 s (bands at 586 k-points) on 16 vCPUs (AMD EPYC), summing to 4.3 min.", "BoltzTraP2, band interpolation and Boltzmann transport, 3 runs (19 atoms, 7 bands): from 4 s (78 irreducible k-points) to 5 s (586 irreducible k-points) on 4 vCPUs (AMD EPYC), summing to 13 s.", "Together these used 70 vCPU-minutes."]}}